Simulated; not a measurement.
{"property": "formation energy and charge levels of a defect in a 2D semiconductor or insulator", "host": "monolayer WS₂ (2H)", "formula": "WS2", "defect": "an adatom of Ta", "symbol": "Ta_ad", "series": ["Adatoms on monolayer WS₂, with what is put in changing", "Monolayers with Ta as an adatom, with the host changing"], "method": "Plane-wave PAW DFT in our DFT code, on a free-standing monolayer that repeats only in its plane, with no symmetry and no vibrations. r²SCAN+rVV10 made 106 rough relaxations in a cell of 48 sites at one k-point, from different sites, remade bonds, random moves and net spins, and from the lowest neutral shapes among 120 relaxations in the learned potential PET-MAD and in another. r²SCAN+rVV10 relaxed the lowest few at each charge in the main cell of 108 sites at Γ, and HSE06, which has no dispersion here, relaxed the lowest few of those, and each charge's shape at the next. r²SCAN+rVV10 also tried HSE06's lowest. rev-vdW-DF2 relaxed only r²SCAN+rVV10's lowest, or failing that HSE06's. Each of these three functionals has its own lattice, which is held. Forces were brought under 0.025 eV/Å. The charges from −2 to +2 were tried. The screened hybrid is a single point on HSE06's structure. It is r²SCAN with a share of exact exchange that follows the sheet's calculated screening, from 7% at short range to 100% at long range. Spin–orbit coupling is only in the values that name it, which are single points with any moment along the normal. Each listed charge's lowest state in the main cell was tested by our DFT code's search for lower electronic states. A charged cell is corrected to a lone defect by our own form of the dielectric-slab correction (after Komsa and others, Phys. Rev. X 4, 031044), with r²SCAN+rVV10's static polarisabilities and the far atoms' potentials.", "lab_check_and_known_error": "This kind missed its lab check for levels, sites and ionisation energies, and passed it for the type of doping. The levels were measured by tunnelling in Mo and W dichalcogenides on substrates, while these sheets are free, and are themselves uncertain by 0.1 to 0.35 eV. With spin–orbit shifts added, HSE06's one-electron levels missed 21 measured depths by 0.30 eV on average (14% of the gap, against a mark of 10%), mostly by being shallower, and ordered 87% of clearly different pairs rightly. Its charge transition levels missed 12 by 0.29 eV (15%), the screened hybrid's by 0.27 (14%), and both ordered only 55% rightly. HSE06 had the measured type of doping in 24 of 26 cases, and the site, shape or spin in 10 of 14, some of them measured on thicker crystals, and two hosts' ionisation energies missed by 3% on average. Before doubtful measurements were set aside those were 25 of 29, 10 of 15 and, for three hosts, 6%. No formation energy was checked against a measurement. In r²SCAN+rVV10, and mostly in Mo and W dichalcogenides, a cell about twice as large moved formation energies and levels by 0.02 eV on average (under 1% of the mean energy or gap), though a shallow carrier's can move by 0.2. In that functional VASP repeated 49 formation energies to 0.02 eV on average (0.7% of their mean size), and 99 levels to under 0.01 eV (0.3% of the gap). In 59 cases from across this kind, a search with three times the starts found an HSE06 state that was over 0.1 eV lower (4% of a typical gap) at 10 of 195 charges, by up to 0.85 eV, though at none in a Mo or W dichalcogenide.", "definitions": "A defect counts as named while its guests stay near their sites and no other atom leaves its own by most of a bond. Other defects of the same atoms, such as swaps, weren't searched in full. Charge transition levels are thermodynamic, between the lowest shapes and spins found at each charge, and include the weakly screened energy of charging a sheet in vacuum. Of the band gaps, only the screened hybrid's and G₀W₀'s have that energy too, so a level just beyond another method's edge (a negative depth) can be inside a free sheet's gap. The screened hybrid's depths can be a few tenths of an eV too large, as its gap is mostly wider than G₀W₀'s and lacks spin–orbit coupling. A substrate or a dielectric would narrow the gap, and make donors and acceptors shallower. A carrier spreads over the cell if its mean weight on the outer half of the atoms is over 60% of that on all. A charge that is only such a carrier isn't counted, and a method that doesn't hold a charge has no value for its levels. A defect that is positive at mid-gap acts as a donor, and one that is negative as an acceptor, while a neutral one may still be a deep trap. There two charges are given where a level lies within 0.1 eV, and a neutral defect's spread carrier counts as given up. The screening length is 2π times the in-plane polarisability. One-electron levels are Kohn–Sham eigenvalues above that method's valence band, aligned by the far atoms with no charge correction. They're among the ten bands on either side of the last filled one, less those that spread over the cell. Without spin or spin–orbit coupling each holds two electrons. HSE06's solid reservoirs have r²SCAN+rVV10's cells, which are scaled to its own minimum unless they hold layers, chains or molecules. In a limit that is rich in one of the host's elements, the monolayer sets the other's, and no further compound is considered. A method in which the monolayer is unstable against its elements has no such limits. Heights count from the bent sheet, and nearest atoms are in Å from the defect's middle, with z along the normal. Moments are Hirshfeld's. A small v is a vacancy.", "notes": ["In HSE06 and r²SCAN+rVV10 neutral Ta_ad is metastable, since the same atoms are lower as another defect, which is described at the end. No barrier between them was calculated, and no other neutral value is of that form.", "In r²SCAN+rVV10 the level to the charge -2 lies well inside the conduction band, and isn't listed.", "In the screened hybrid the charge +2 is stable over less than 0.15 eV, which is within the method's error."], "host_values": {"lattice_constants_Å": {"HSE06": [3.159], "r²SCAN+rVV10": [3.17], "rev-vdW-DF2": [3.173]}, "bonds_in_HSE06_Å": {"W–S": [2.4]}, "band_gap_eV": {"HSE06": 2.36, "screened hybrid": 2.93, "r²SCAN+rVV10": 1.97, "rev-vdW-DF2": 1.86, "r²SCAN+rVV10 with spin–orbit coupling": 1.71, "G₀W₀ from r²SCAN, on HSE06's structure": 2.7}, "valence_band_from_the_vacuum_eV": {"HSE06": -6.11, "screened hybrid": -6.43, "r²SCAN+rVV10": -5.95, "rev-vdW-DF2": -5.93, "r²SCAN+rVV10 with spin–orbit coupling": -5.72}, "static_screening_length_in_r²SCAN+rVV10_Å": 37.7, "formation_energy_eV_per_formula_unit": {"HSE06": -2.74, "r²SCAN+rVV10": -2.55, "rev-vdW-DF2": -2.49}}, "formation_energy_when_neutral_eV": {"caution": "Some of these results are doubtful; see the notes after them.", "from bcc Ta": {"HSE06": 5.74, "r²SCAN+rVV10": 5.72, "rev-vdW-DF2": 5.51}, "notes_on_the_results": {"caution": ["At the charge 0 the same atoms were 2.4 eV lower as another defect, in HSE06, which isn't counted."]}}, "energy_released_as_the_free_neutral_atom_joins_the_sheet_eV": {"HSE06": 1.83, "r²SCAN+rVV10": 2.58, "rev-vdW-DF2": 2.75}, "charge_with_the_Fermi_level_at_mid_gap": {"HSE06": "+1 or 0", "screened hybrid": "+1 or 0", "r²SCAN+rVV10": "+1 or 0", "rev-vdW-DF2": "0"}, "charges_stable_within_the_gap": {"HSE06": [1, 0, -1], "screened hybrid": [2, 1, 0, -1]}, "charge_transition_levels": [{"transition": "(+2/+1)", "from_the_vacuum_eV": {"HSE06": -6.38, "screened hybrid": -6.43, "r²SCAN+rVV10": -6.62, "rev-vdW-DF2": -7.06, "r²SCAN+rVV10 with spin–orbit coupling": -6.63}, "above_the_valence_band_eV": {"HSE06": -0.27, "screened hybrid": 0.0, "r²SCAN+rVV10": -0.67, "rev-vdW-DF2": -1.13, "r²SCAN+rVV10 with spin–orbit coupling": -0.91}, "below_the_conduction_band_eV": {"HSE06": 2.63, "screened hybrid": 2.93, "r²SCAN+rVV10": 2.64, "rev-vdW-DF2": 3.0, "r²SCAN+rVV10 with spin–orbit coupling": 2.62}}, {"transition": "(+1/0)", "caution": "Some of these results are doubtful; see the notes after them.", "from_the_vacuum_eV": {"HSE06": -5.01, "screened hybrid": -5.03, "r²SCAN+rVV10": -5.05, "rev-vdW-DF2": -5.1, "r²SCAN+rVV10 with spin–orbit coupling": -5.06}, "above_the_valence_band_eV": {"HSE06": 1.1, "screened hybrid": 1.4, "r²SCAN+rVV10": 0.9, "rev-vdW-DF2": 0.83, "r²SCAN+rVV10 with spin–orbit coupling": 0.66}, "below_the_conduction_band_eV": {"HSE06": 1.26, "screened hybrid": 1.53, "r²SCAN+rVV10": 1.07, "rev-vdW-DF2": 1.04, "r²SCAN+rVV10 with spin–orbit coupling": 1.05}, "notes_on_the_results": {"caution": ["At the charge 0 the same atoms were 2.4 eV lower as another defect, in HSE06, which isn't counted."]}}, {"transition": "(0/-1)", "caution": "Some of these results are doubtful; see the notes after them.", "from_the_vacuum_eV": {"HSE06": -3.97, "screened hybrid": -3.99, "r²SCAN+rVV10": -4.04, "rev-vdW-DF2": -4.17, "r²SCAN+rVV10 with spin–orbit coupling": -4.06}, "above_the_valence_band_eV": {"HSE06": 2.14, "screened hybrid": 2.44, "r²SCAN+rVV10": 1.91, "rev-vdW-DF2": 1.76, "r²SCAN+rVV10 with spin–orbit coupling": 1.66}, "below_the_conduction_band_eV": {"HSE06": 0.22, "screened hybrid": 0.49, "r²SCAN+rVV10": 0.06, "rev-vdW-DF2": 0.1, "r²SCAN+rVV10 with spin–orbit coupling": 0.05}, "notes_on_the_results": {"caution": ["At the charge 0 the same atoms were 2.4 eV lower as another defect, in HSE06, which isn't counted. At the charge -1 the same atoms were 2.9 eV lower as another defect, in r²SCAN+rVV10's rough search, which isn't counted."]}}], "agreement_of_the_methods": "HSE06, r²SCAN+rVV10 and rev-vdW-DF2 agree on the sign of the formation energy from the elements, and span 0.23 eV, or 4% of the largest. HSE06, screened hybrid, r²SCAN+rVV10 and rev-vdW-DF2 agree on its charge at mid-gap, though a level lies close to there. From the vacuum, the 4 functionals' (+2/+1) levels span 0.68 eV, or 29% of HSE06's gap. From the vacuum, the 4 functionals' (+1/0) levels span 0.09 eV, or 4% of HSE06's gap. From the vacuum, the 4 functionals' (0/-1) levels span 0.20 eV, or 8% of HSE06's gap.", "states": [{"charge": 2, "method": "HSE06", "net_spin_μB": 3, "structure": "One Ta lies 1.56 Å beyond the sheet's outer plane of atoms, in line with a site of W along the normal, with 3 S at 2.42 Å and 1 W at 3.13 Å.", "largest_moments_μB": ["Ta 2.40", "S 0.10", "S 0.10", "S 0.10"], "Bader_charges_e": ["Ta +1.34"], "one_electron_levels_in_the_gap_eV": {"HSE06": ["0.25: up, filled, 59% on Ta, 21% on S, 20% on W", "1.23: up, empty, 52% on Ta, 27% on S, 22% on W", "1.57 (×2): up, empty, 42% on Ta, 29% on S, 29% on W", "1.85: down, empty, 39% on W, 38% on S, 23% on Ta", "1.88 (×2): down, empty, 35% on Ta, 34% on S, 31% on W", "2.01 (×2): down, empty, 40% on W, 35% on S, 25% on Ta"], "r²SCAN+rVV10 with spin–orbit coupling": ["0.21: filled", "0.61: empty", "0.81 (×2): empty", "1.02: empty", "1.17: empty", "1.23 (×2): empty", "1.31: empty"]}, "charge_correction_eV": 3.6, "nearest_atoms": ["Ta 0.00 0.00 3.15", "S 0.00 1.86 1.60", "S 1.61 -0.93 1.60", "S -1.62 -0.93 1.60", "W 0.00 0.00 0.02"], "next_states_found": [{"higher_by_eV": {"HSE06": 0.32}, "net_spin_μB": 1, "structure": "One Ta lies 0.93 Å beyond the sheet's outer plane of atoms, in a hollow, with 3 S at 2.23 and 2.38 (×2) Å and 3 W at 2.59 and 3.70 (×2) Å. Of the host's atoms, these have drawn apart: S–W from 2.40 to 3.50 Å. The sheet bends by 0.1 Å across the cell."}, {"higher_by_eV": {"HSE06": 0.54}, "net_spin_μB": 1, "structure": "One Ta lies 0.38 Å beyond the sheet's outer plane of atoms, in a hollow, with 4 S at 2.28 (×2), 2.40 and 3.14 Å and 5 W at 2.45, 3.23 (×2) and 3.71 (×2) Å. Of the host's atoms, these have drawn apart: S–W from 2.40 to 3.58 Å and S–W from 2.40 to 3.59 Å."}]}, {"charge": 1, "method": "HSE06", "net_spin_μB": 0, "structure": "One Ta lies 0.29 Å beyond the sheet's outer plane of atoms, in a hollow, with 4 S at 2.30 (×2), 2.52 and 2.68 Å and 5 W at 2.41, 3.01 (×2) and 3.78 (×2) Å. Of the host's atoms, these have drawn apart: S–W from 2.40 to 3.57 Å (×2).", "Bader_charges_e": ["Ta +1.42"], "one_electron_levels_in_the_gap_eV": {"HSE06": ["0.10: filled, 65% on W, 30% on S, 5% on Ta", "1.76: empty, 41% on W, 34% on S, 25% on Ta", "1.88: empty, 40% on W, 37% on S, 23% on Ta", "2.02: empty, 46% on W, 33% on S, 22% on Ta", "2.28: empty, 68% on W, 29% on S"], "r²SCAN+rVV10 with spin–orbit coupling": ["1.06 (×2): empty", "1.26 (×2): empty", "1.42 (×2): empty", "1.58 (×2): empty"]}, "charge_correction_eV": 0.84, "nearest_atoms": ["Ta 0.00 0.00 1.88", "S 2.27 -0.26 2.15", "S -2.27 -0.26 2.15", "W 0.00 0.85 -0.38", "S 0.00 2.48 1.45", "S 0.00 -2.68 1.79", "W 1.69 -1.84 0.21", "W -1.69 -1.84 0.21"], "next_states_found": [{"higher_by_eV": {"HSE06": 0.06}, "net_spin_μB": 4, "structure": "One Ta lies 1.75 Å beyond the sheet's outer plane of atoms, in line with a site of W along the normal, with 3 S at 2.53 Å and 1 W at 3.32 Å."}, {"higher_by_eV": {"HSE06": 0.28}, "net_spin_μB": 2, "structure": "One S lies 0.61 Å outwards and 0.81 Å sideways from a site of S, with 1 Ta at 2.23 Å and 2 W at 2.57 Å. From it, that site's other neighbours are 1 W at 3.58 Å. One Ta lies 0.96 Å beyond the sheet's outer plane of atoms, in a hollow, with 3 S at 2.23 and 2.41 (×2) Å and 3 W at 2.64 and 3.68 (×2) Å. The sheet bends by 0.1 Å across the cell."}]}, {"charge": 0, "method": "HSE06", "net_spin_μB": 1, "structure": "One Ta lies 0.23 Å beyond the sheet's outer plane of atoms, in a hollow, with 4 S at 2.32 (×2), 2.53 and 2.63 Å and 5 W at 2.41, 2.97 (×2) and 3.79 (×2) Å. Of the host's atoms, these have drawn apart: S–W from 2.40 to 3.59 Å (×2). The sheet bends by 0.2 Å across the cell.", "largest_moments_μB": ["Ta 0.33", "W 0.17", "W 0.16", "W 0.05"], "Bader_charges_e": ["Ta +1.32"], "one_electron_levels_in_the_gap_eV": {"HSE06": ["0.16: up, filled, 64% on W, 31% on S, 6% on Ta", "0.24: up, filled, 56% on W, 35% on S, 9% on Ta", "1.18: up, filled, 41% on W, 33% on S, 26% on Ta", "2.20: up, empty, 53% on W, 33% on S, 14% on Ta", "2.26: up, empty, 38% on S, 36% on W, 26% on Ta", "0.27 (×2): down, filled, 58% on W, 33% on S, 8% on Ta", "2.06: down, empty, 48% on W, 34% on S, 19% on Ta", "2.24: down, empty, 57% on W, 33% on S, 11% on Ta"], "r²SCAN+rVV10 with spin–orbit coupling": ["0.00: filled", "0.15: filled", "0.20: filled", "0.96: filled", "1.33: empty", "1.54: empty", "1.57: empty", "1.62: empty", "1.67: empty", "1.70 (×2): empty"]}, "nearest_atoms": ["Ta 0.00 0.00 1.83", "S -2.29 -0.23 2.11", "S 2.29 -0.23 2.11", "W 0.00 0.92 -0.40", "S 0.00 2.49 1.42", "S 0.00 -2.63 1.81", "W 1.74 -1.82 0.26", "W -1.75 -1.82 0.26"], "next_states_found": [{"higher_by_eV": {"HSE06": 0.26}, "net_spin_μB": 5, "structure": "One Ta lies 1.50 Å beyond the sheet's outer plane of atoms, in line with a site of W along the normal, with 3 S at 2.39 Å and 1 W at 3.03 Å."}, {"higher_by_eV": {"HSE06": 0.61}, "net_spin_μB": 3, "structure": "One Ta lies 1.50 Å beyond the sheet's outer plane of atoms, in line with a site of W along the normal, with 3 S at 2.36, 2.39 and 2.45 Å and 1 W at 3.00 Å."}]}, {"charge": -1, "method": "HSE06", "net_spin_μB": 0, "structure": "One Ta lies 0.12 Å beyond the sheet's outer plane of atoms, in a hollow, with 4 S at 2.33 (×2) and 2.56 (×2) Å and 5 W at 2.41, 2.91 (×2) and 3.75 (×2) Å. Of the host's atoms, these have drawn apart: S–W from 2.40 to 3.63 Å and S–W from 2.40 to 3.65 Å. The sheet bends by 0.2 Å across the cell.", "Bader_charges_e": ["Ta +1.28"], "one_electron_levels_in_the_gap_eV": {"HSE06": ["0.01: filled, 57% on W, 37% on S, 6% on Ta", "0.36: filled, 61% on W, 31% on S, 8% on Ta", "0.46: filled, 51% on W, 37% on S, 11% on Ta", "1.42: filled, 46% on W, 33% on S, 21% on Ta", "2.32: empty, 58% on W, 31% on S, 12% on Ta"], "r²SCAN+rVV10 with spin–orbit coupling": ["0.17 (×2): filled", "0.32 (×2): filled", "1.16 (×2): filled", "1.67 (×2): empty"]}, "charge_correction_eV": 0.75, "nearest_atoms": ["Ta 0.00 0.00 1.72", "S 2.29 -0.19 2.09", "S -2.29 -0.18 2.09", "W -0.01 1.03 -0.47", "S 0.00 2.53 1.38", "S 0.00 -2.57 1.82", "W -1.80 -1.79 0.29", "W 1.80 -1.79 0.30", "S 1.74 -0.11 -1.50", "S -1.75 -0.11 -1.51"]}], "lowest_neutral_shapes_of_the_search": [{"method": "r²SCAN+rVV10, roughly, in the small cell", "above_the_lowest_eV": 0.0, "net_spin_μB": 1, "structure": "One Ta lies 0.21 Å beyond the sheet's outer plane of atoms, in a hollow, with 4 S at 2.31 (×2), 2.52 and 2.65 Å and 5 W at 2.42, 2.94, 2.98, 3.74 and 3.76 Å. Of the host's atoms, these have drawn apart: S–W from 2.41 to 3.61 Å and S–W from 2.41 to 3.63 Å."}, {"method": "r²SCAN+rVV10, roughly, in the small cell", "above_the_lowest_eV": 0.13, "net_spin_μB": 5, "structure": "One Ta lies 1.52 Å beyond the sheet's outer plane of atoms, in line with a site of W along the normal, with 3 S at 2.39 Å and 1 W at 3.06 Å."}], "the_same_neutral_atoms_as_another_defect": {"lower_by_eV": {"HSE06": 2.39, "r²SCAN+rVV10": 2.35}, "method": "HSE06", "net_spin_μB": 1, "structure": "One S lies 2.26 Å outwards and 0.53 Å sideways from a site of S, with 1 Ta at 2.17 Å. From it, that site's other neighbours are 3 W at 3.96 and 4.47 (×2) Å. One Ta lies 0.50 Å outwards and 0.74 Å sideways from a site of S, with 5 S at 2.17, 2.53 (×2) and 3.27 (×2) Å and 4 W at 2.70 (×2), 3.18 and 3.55 Å."}, "run_times": ["r²SCAN+rVV10 single point in our DFT code (48 atoms): 13 s on 4 vCPUs (AMD EPYC).", "r²SCAN+rVV10 rough relaxations of the search, up to eight in turn, in our DFT code, 20 runs (49 atoms): 165 to 3,075 s each on 4 vCPUs (AMD EPYC, Intel Xeon).", "relaxations with a learned potential, and not DFT (49 atoms): 13 s on one shared H100.", "relaxations with the learned potential PET-MAD, and not DFT (49 atoms): 125 s on 16 vCPUs (AMD EPYC).", "r²SCAN+rVV10 single point in our DFT code, 6 runs (108 to 109 atoms): 21 to 187 s each on 16 vCPUs (AMD EPYC, AMD EPYC 9755, Intel Xeon).", "r²SCAN+rVV10 relaxation in our DFT code, 15 runs (109 atoms): 54 to 878 s each on 16 vCPUs (AMD EPYC, AMD EPYC 9755, Intel Xeon).", "HSE06 single point in our DFT code (108 atoms): 15 s on one H200.", "HSE06 relaxation in our DFT code, 14 runs (109 atoms): 13 to 66 s each on one H100.", "r²SCAN+rVV10 search for a lower electronic state in our DFT code, 5 runs (109 atoms): 381 to 868 s each on 16 vCPUs (AMD EPYC, AMD EPYC 9755, Intel Xeon).", "HSE06 search for a lower electronic state in our DFT code, 6 runs (109 atoms): 38 to 51 s each on one H100.", "screened hybrid single point in our DFT code (108 atoms): 20 s on one H200.", "screened hybrid single point with a search for a lower electronic state in our DFT code, 4 runs (109 atoms): 33 to 93 s each on one H100.", "rev-vdW-DF2 single point in our DFT code (108 atoms): 19 s on 16 vCPUs (AMD EPYC).", "rev-vdW-DF2 relaxation with a search for a lower electronic state in our DFT code, 4 runs (109 atoms): 56 to 539 s each on 16 vCPUs (AMD EPYC, Intel Xeon).", "r²SCAN+rVV10 spin–orbit single point in our DFT code (108 atoms): 9 s on one H200.", "r²SCAN+rVV10 spin–orbit single point with a search for a lower electronic state in our DFT code, 4 runs (109 atoms): 18 to 48 s each on one H100."]}